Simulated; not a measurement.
{"formula": "Sr2Ca6P", "space_group": "Fm-3m", "property": "electric field gradients and quadrupole couplings", "method": {"name": "r²SCAN", "program": "dft", "known_error": "These runs use the DFT code's usual PAW data, as the ground state did."}, "notes": ["The gradients are for atoms at rest. Vzz is the tensor's principal value of largest size. A coupling is the size of eQVzz/h, for the isotope's tabulated quadrupole moment Q (Stone, IAEA, INDC(NDS)-0833, 2021).", "The gradients are those of the magnetic state, whose order, uneven filling of the orbitals or slight distortion can give a site a gradient or an asymmetry that the structure's symmetry forbids. Where it makes a site's atoms differ, the largest is given. An NQR line leaves out the hyperfine field of that order, which would split it."], "caution": "The crystal's structure or ground state is in some doubt; see the notes after the results.", "values": {"sites": {"Sr": {"Vzz_1e21_V_per_m2": 0.0}, "Ca": {"Vzz_1e21_V_per_m2": -2.79, "asymmetry": 0.0, "Vzz_axis": "along ⟨100⟩ (towards a neighbouring P)", "isotope": "43Ca", "quadrupole_coupling_size_MHz": 2.75, "highest_NQR_line_MHz": 0.589}, "P": {"Vzz_1e21_V_per_m2": 0.0}}}, "structure": {"cell": {"a": 11.466}, "sites": [["Sr", "8c", 0.25, 0.25, 0.25], ["Ca", "24e", 0.2509, 0, 0], ["P", "4a", 0, 0, 0]], "relaxed_in": "r²SCAN", "starting_structure": "a calculated one from the Alexandria database"}, "ground_state": {"method": "r²SCAN", "program": "dft", "energy_above_hull_meV_per_atom": null, "magnetic_order": "ferromagnetic"}, "notes_on_the_results": {"notes": ["Among the atoms of Ca, Vzz lies along 3 different directions.", "The remaining notes are on the crystal's structure and ground state.", "DFT often gives a metal weak moments that the real one lacks, so this one's may not be real.", "We don't give the energy above the hull, which is in doubt."]}, "run_times": {"this_property": ["r²SCAN single point with electric field gradients (9 atoms, 10×10×10 k-mesh, spin-polarised): 91 s on 4 vCPUs (Intel Xeon).", "r²SCAN single point with electric field gradients on a coarser k-mesh as a check (9 atoms, 8×8×8 k-mesh, spin-polarised): 53 s on 4 vCPUs (Intel Xeon).", "Together these used 9.6 vCPU-minutes."]}}